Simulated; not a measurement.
{"film": "amorphous In–Ga oxide (In:Ga = 2:1)", "defect": "an oxygen vacancy", "method": "Plane-wave PAW DFT in VASP 6.6.1, with the potentials In_d, Ga_d_GW, Zn, O and H, at 450 eV, in a periodic amorphous cell of about 72 metal atoms, made self-consistent at the one k-point (¼, ¼, ¼). Each run begins with a rough one in PBEsol, which in a charged cell gives a BRMIX warning, as it starts from neutral atoms. Every run is a single point at a structure that r²SCAN relaxed in our DFT code, in a cell that a learned potential had quenched. A defect's structure is a minimum from a search about one site. It needn't be the lowest there, nor its charge the stable one. The cell has one defect for about 100 O, and a uniform background cancels any charge. Its O are matched to the perfect film's by the least movement, which also names any vacant site, and a distance from the defect is from the nearest of that site and its H. r²SCAN and LAK are meta-GGAs, and HSE06 is a screened hybrid. A hyperfine coupling, as ESR or ENDOR sees it, is between the cell's one unpaired electron and a nucleus, with the atoms at rest, scalar relativity and no spin–orbit coupling. It has an isotropic (Fermi contact) part and a dipolar one, and its principal values include both. The core's polarisation is included for O, and left out for the metals. The nuclear g-factors are 5.586 for ¹H, −0.758 for ¹⁷O, 1.231 for ¹¹⁵In, 1.344 for ⁶⁹Ga and 0.350 for ⁶⁷Zn, from PySCF's table. An atom's spin is that within its own sphere, so the atoms' spins add up to less than one, and H's small sphere holds only about 37% of a neutral H atom's. The spread is the share of the atoms over which the spin lies, by the participation ratio of their spins' sizes. The pattern's standard deviation is that in field of all the ESR lines together, resolved splittings included, from the couplings of all the cell's In, Ga and H, taken as those isotopes, over all directions, at a g of 2 and in a much greater field. It isn't one line's width, and where one nucleus gives most of it, ESR may see separate lines. In, Ga and Zn count as bonded to O within 2.65, 2.35 and 2.5 Å, and to H within 2.45, 2.2 and 2.25, and H to O within 1.3.", "film's_making": "The film is modelled by 8 cubic, periodic and stoichiometric cells of 180 atoms, with no surface and no hydrogen of their own. A learned potential cooled each from a melt, at 10 K/ps from 1,900 to 700 K, at no pressure. r²SCAN relaxed the cells to zero pressure, though a cube keeps a shear stress of about 1 GPa, and aged them: it put a vacancy (neutral, and +2) or a proton at each O, or a hydride beside each metal atom, relaxed, undid that and relaxed again, and kept any form that was over 0.04 eV lower with no O–O or metal–metal bond. A wider search can still find lower ones. A sputtered or ALD film isn't made so, and its structure may differ.", "known_errors": "Such a form is almost never the stable one, and many sites have none. Of about 2,100, 99% lay over the mean of the two neighbouring charges in HSE06, and a neutral H atom by 1.7 to 3.2 eV. In eight small radicals in r²SCAN, each element's largest principal values were on average within 3% of those of PySCF with all electrons. In another, whose spin lies in a p orbital of O, r²SCAN's isotropic part there was 50% too large, and HSE06's 4%. At a Zn with spin in its d shell, the core's term that is left out can exceed the isotropic coupling. In six defects' cells in r²SCAN, four k-points moved the largest isotropic coupling by at most 3%, though in three the gap closed, so a larger cell, which wasn't tried, might not hold the electron so. LAK's and HSE06's values are at r²SCAN's structure, and would differ at their own. No second code has repeated a film.", "lab_check": "Against the largest principal values at ten nuclei, of interstitial Zn in ZnSe, H in CaF₂, muonium in MgO and the radicals ZnH, GaO and InO, HSE06's median miss was 5%, with eight within 30%, which passes our bars of 15% and three quarters. r²SCAN's was 5%, and LAK's 6%. But the only Ga and In among them, in GaO and InO, were 46 and 68% too small in HSE06, 30 and 44% in r²SCAN, and 10 and 12% in LAK. We found no measured coupling of a vacancy, or in a film.", "series": "Hyperfine couplings: oxygen vacancies in amorphous In–Ga oxide (In:Ga = 2:1)", "cell": {"name": "cell 5, site 160", "atoms_with_no_defect": "In48 Ga24 O108", "side_Å": 13.2, "film's_density_g/cm³": 6.44}, "charge": "+1", "metals_about_the_vacant_site_in_the_perfect_film": "InGa2", "atoms_within_4_Å_of_the_defect_or_described_below,_by_their_numbers_in_this_cell,_xyz_in_Å": "the vacant site: 0.00 0.00 0.00; Ga 64: -1.53 0.38 0.79; Ga 51: 1.27 -1.65 0.08; In 40: 0.46 1.35 -1.78; O 152: 2.07 -0.37 1.32; O 173: 2.15 -0.19 -1.38; O 158: 0.37 -2.17 -1.43; O 172: -2.72 -0.09 -0.55; O 157: -1.40 2.03 1.62; O 165: 0.11 -2.74 1.24; O 114: -1.05 0.11 -2.85; In 32: -1.66 -1.74 -1.88; O 118: -2.18 -0.74 2.08; O 78: -1.37 2.51 -1.22; O 110: 2.00 2.42 -0.66; In 41: 3.36 0.88 0.05; Ga 53: 1.66 0.02 3.07; O 97: -2.48 -2.67 -0.19; O 80: 1.09 1.80 3.23; In 2: -3.02 1.38 -1.99; O 136: 0.35 -1.04 3.76; O 117: 2.59 -2.94 0.33; In 7: -1.10 -2.38 2.97; In 26: -2.11 3.73 0.35", "about_this_form": ["In r²SCAN this form's highest filled level lies over the conduction edge or within 0.6 eV of it, so in a larger cell the band may take its electrons.", "The perfect film here is a lower form of the cell, to which the search for this defect led."], "electrons": "one more than O²⁻, OH⁻, H⁻ and H₂ need", "spin's_spread": {"r²SCAN": 0.048, "LAK": 0.046, "HSE06": 0.042}, "atom_with_the_most_spin_in_its_sphere": {"r²SCAN": "Ga 64", "LAK": "Ga 64", "HSE06": "Ga 64"}, "nuclei,_which_are_any_H_and_the_atoms_with_the_most_spin_or_contact_density": [{"nucleus": "⁶⁹Ga of atom 64", "neighbours": "O at 1.83, 1.84 and 1.86 Å; nearest metal Ga at 3.20 Å", "from_the_defect_Å": 1.77, "in_the_perfect_film": "O at 1.82, 1.82, 1.86 and 1.87 Å; nearest metal Ga at 3.17 Å", "moved_from_there_Å": 0.06, "spin_in_s,_p_and_d": {"r²SCAN": "0.078 0.086 0.009", "LAK": "0.081 0.086 0.009", "HSE06": "0.079 0.087 0.011"}, "isotropic_coupling_MHz": {"r²SCAN": 1500, "LAK": 1579, "HSE06": 1510}, "principal_values_MHz": {"r²SCAN": [1441, 1445, 1613], "LAK": [1516, 1518, 1704], "HSE06": [1451, 1454, 1627]}}, {"nucleus": "¹⁷O of atom 172", "neighbours_(and_how_many_O_each_metal_has)": "Ga at 1.86 Å (3 O), In at 2.09 Å (6 O), In at 2.29 Å (5 O), In at 2.37 Å (6 O)", "from_the_defect_Å": 2.78, "in_the_perfect_film": "Ga at 1.87 Å (4 O), In at 2.08 Å (6 O), In at 2.19 Å (5 O), In at 2.46 Å (6 O)", "moved_from_there_Å": 0.11, "spin_in_s,_p_and_d": {"r²SCAN": "0.005 0.055 0.000", "LAK": "0.006 0.059 0.000", "HSE06": "0.006 0.054 0.000"}, "isotropic_coupling_MHz": {"r²SCAN": -48.2, "LAK": -50.8, "HSE06": -49.6}, "principal_values_MHz": {"r²SCAN": [-36.9, -37.2, -70.4], "LAK": [-39.4, -39.9, -73.2], "HSE06": [-38.1, -38.6, -72.0]}}, {"nucleus": "¹⁷O of atom 157", "neighbours_(and_how_many_O_each_metal_has)": "Ga at 1.84 Å (3 O), Ga at 1.85 Å (4 O), In at 2.23 Å (5 O)", "from_the_defect_Å": 2.95, "in_the_perfect_film": "Ga at 1.83 Å (4 O), Ga at 1.86 Å (4 O), In at 2.22 Å (5 O)", "moved_from_there_Å": 0.07, "spin_in_s,_p_and_d": {"r²SCAN": "0.005 0.043 0.000", "LAK": "0.006 0.050 0.000", "HSE06": "0.006 0.042 0.000"}, "isotropic_coupling_MHz": {"r²SCAN": -47.9, "LAK": -50.1, "HSE06": -48.8}, "principal_values_MHz": {"r²SCAN": [-38.8, -38.9, -65.9], "LAK": [-40.5, -40.6, -69.2], "HSE06": [-39.8, -40.0, -66.5]}}, {"nucleus": "¹¹⁵In of atom 40", "neighbours": "O at 2.12, 2.18, 2.23, 2.24 and 2.32 Å; nearest metal Ga at 3.39 Å", "from_the_defect_Å": 2.28, "in_the_perfect_film": "O at 2.15, 2.16, 2.20, 2.25, 2.28 and 2.35 Å; nearest metal Ga at 3.32 Å", "moved_from_there_Å": 0.14, "spin_in_s,_p_and_d": {"r²SCAN": "0.029 0.014 0.005", "LAK": "0.027 0.013 0.005", "HSE06": "0.033 0.015 0.005"}, "isotropic_coupling_MHz": {"r²SCAN": 882, "LAK": 719, "HSE06": 916}, "principal_values_MHz": {"r²SCAN": [862, 865, 919], "LAK": [697, 701, 758], "HSE06": [893, 896, 957]}}, {"nucleus": "¹¹⁵In of atom 26", "neighbours": "O at 2.09, 2.12, 2.16, 2.23 and 2.24 Å; nearest metal Ga at 3.16 Å", "from_the_defect_Å": 4.3, "in_the_perfect_film": "O at 2.10, 2.11, 2.17, 2.22 and 2.26 Å; nearest metal Ga at 3.13 Å", "moved_from_there_Å": 0.02, "spin_in_s,_p_and_d": {"r²SCAN": "0.004 0.000 0.000", "LAK": "0.003 0.000 0.000", "HSE06": "0.004 0.000 0.000"}, "isotropic_coupling_MHz": {"r²SCAN": 108, "LAK": 78, "HSE06": 108}, "principal_values_MHz": {"r²SCAN": [107, 108, 110], "LAK": [77, 78, 80], "HSE06": [107, 107, 110]}}, {"nucleus": "¹¹⁵In of atom 2", "neighbours": "O at 2.09, 2.13, 2.14, 2.18, 2.25 and 2.50 Å; nearest metal Ga at 3.04 Å", "from_the_defect_Å": 3.87, "in_the_perfect_film": "O at 2.08, 2.13, 2.13, 2.17, 2.28 and 2.51 Å; nearest metal Ga at 3.03 Å", "moved_from_there_Å": 0.03, "spin_in_s,_p_and_d": {"r²SCAN": "0.002 -0.001 0.000", "LAK": "0.001 -0.001 0.000", "HSE06": "0.002 -0.001 0.000"}, "isotropic_coupling_MHz": {"r²SCAN": 53.2, "LAK": 33.3, "HSE06": 49.4}, "principal_values_MHz": {"r²SCAN": [52.9, 53.3, 53.4], "LAK": [33.0, 33.3, 33.5], "HSE06": [49.0, 49.6, 49.6]}}], "ESR_pattern's_standard_deviation_mT": {"whole": {"r²SCAN": 109.8, "LAK": 97.8, "HSE06": 112.8}, "without_the_nucleus_that_adds_most": {"r²SCAN": 62.2, "LAK": 64.2, "HSE06": 62.3}}, "run_times": ["r²SCAN single point with spin, and hyperfine couplings, in VASP (179 atoms): 1,757 s on 16 vCPUs (Intel Xeon).", "LAK single point with spin, and hyperfine couplings, in VASP (179 atoms): 3,095 s on 16 vCPUs (Intel Xeon).", "HSE06 single point with spin, and hyperfine couplings, in VASP (179 atoms): 4,737 s on 32 vCPUs (AMD EPYC)."]}